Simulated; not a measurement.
{"formula": "Y2ScMgN", "space_group": "P4/mmm", "property": "relaxed structure and formation energy", "method": {"name": "r²SCAN", "program": "dft", "known_error": "On compounds other than oxides and halides in our tests, it missed measured formation enthalpies by 0.06 eV per atom and volumes by 1.6% on average. Its competing phases and elements may have used any of our builds. Put on one zero, their energies agreed within 0.13 meV per atom in nine of ten, but about one magnetic run in fifty ended in another state."}, "notes": ["A learned potential took the relaxation's first steps, and DFT finished it. No distortion of lower symmetry was looked for, except any that an order of spins or orbitals brings, so the crystal may be unstable against one.", "The hull is built from a list of measured and predicted phases of these elements, in the same method. Most of those were relaxed by a learned potential and then loosely by DFT, which in a few left the potential's cell as it was.", "In our tests the cohesive energies of 22 transition metals missed by 0.4 eV per atom on average, and a compound carries its elements' errors in proportion.", "The states at the Fermi level are averaged over about 0.1 eV.", "Our list of phases has no other structure of this formula, so none was compared."], "values": {"formation_energy_eV_per_atom": -0.856, "energy_above_hull_meV_per_atom": 61, "cohesive_energy_eV_per_atom": 4.61, "band_gap_eV": 0.0, "states_at_fermi_level_per_eV_per_atom": 0.58, "unenhanced_sommerfeld_coefficient_mJ_per_K2_per_mol_of_atoms": 1.36, "density_g_per_cm3": 4.02, "volume_Å3_per_atom": 21.59, "magnetic_order": "none", "dimensions_of_bonding": 3, "is_polar": false, "nearest_neighbours_Å": {"Sc–N": 2.2, "Y–N": 2.48, "Y–Mg": 3.31}, "neighbours": {"Y": "2 N at 2.48 Å (180° apart), 4 Sc at 3.31 Å, 4 Mg at 3.31 Å and 4 Y at 3.50 Å", "Sc": "2 N at 2.20 Å (180° apart), 8 Y at 3.31 Å and 4 Mg at 3.50 Å", "Mg": "8 Y at 3.31 Å and 4 Sc at 3.50 Å [cuboctahedron]", "N": "2 Sc at 2.20 Å (180° apart) and 4 Y at 2.48 Å [NSc₂Y₄ octahedron]"}, "lowest_mixture_of_other_formulas": [{"formula": "YMg", "space_group": "Pm-3m", "share_of_atoms": 0.4, "formation_energy_eV_per_atom": -0.112, "structure_is_from": "the Materials Project"}, {"formula": "ScN", "space_group": "Fm-3m", "share_of_atoms": 0.4, "formation_energy_eV_per_atom": -2.18, "structure_is_from": "the Materials Project"}, {"formula": "Y", "share_of_atoms": 0.2}], "energy_above_that_mixture_meV_per_atom": 61}, "structure": {"cell": {"a": 4.956, "c": 4.394}, "sites": [["Y", "2e", 0, 0.5, 0.5], ["Sc", "1a", 0, 0, 0], ["Mg", "1c", 0.5, 0.5, 0], ["N", "1b", 0, 0, 0.5]], "relaxed_in": "r²SCAN", "before_relaxation": {"source": "a calculated one from the Alexandria database", "space_group": "P4/mmm", "cell": {"a": 4.964, "c": 4.405}, "sites": [["Y", "2e", 0, 0.5, 0.5], ["Sc", "1a", 0, 0, 0], ["Mg", "1c", 0.5, 0.5, 0], ["N", "1b", 0, 0, 0.5]]}}, "notes_on_the_results": {"notes": ["The formation energy is relative to hcp Y (ferromagnetic in r²SCAN, unlike the real metal; the moments lower that metal by about 40 meV per Y atom), hcp Sc (ferromagnetic in r²SCAN, unlike the real metal; the moments lower that metal by about 40 meV per Sc atom), hcp Mg and N₂ molecules.", "No lower state came from starting with parallel spins."]}, "run_times": {"relaxation_and_ground_state": ["The learned potential PET-MAD, first guess at the structure, which DFT may not use (5 atoms): 13 s on 4 vCPUs (AMD EPYC).", "r²SCAN single point, 5 runs (5 atoms): from 7 s (288 k-points, light settings) to 11 s (784 k-points) on 4 vCPUs (AMD EPYC), summing to 46 s.", "r²SCAN relaxation (5 atoms, 360 k-points, 5 steps): 14 s on 4 vCPUs (AMD EPYC).", "r²SCAN single point with band energies (5 atoms, 384 k-points, bands at 207 k-points): 11 s on 4 vCPUs (AMD EPYC).", "Together these used 5.6 vCPU-minutes."]}}